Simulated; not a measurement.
{"formula": "Rb2AgTaS4", "space_group": "Fddd", "property": "band gap", "method": {"name": "HSE06, without phonons or spin–orbit coupling, but for the values that name the coupling", "program": "dft", "known_error": "In our tests on nine compounds of Cu with an early transition metal, HSE06 was usually too wide, by 0.3 eV on average, and in two such oxides of Ag it was within 0.25."}, "notes": ["HSE06's band edges were sought on its k-mesh, at points where the ground state's bands lie at or near their edges, and where its own levels pointed to a narrower gap. So a place that symmetry doesn't fix is usually taken from those bands, and is only rough.", "The change that spin–orbit coupling makes to the gap is from HSE06 made self-consistent with it.", "Coordinates of k are in the reciprocal axes of the conventional cell."], "structure": {"origin_choice": 2, "cell": {"a": 5.923, "b": 13.451, "c": 23.282}, "sites": [["Rb", "16g", 0.125, 0.125, 0.4443], ["Ag", "8a", 0.125, 0.125, 0.125], ["Ta", "8b", 0.125, 0.125, 0.625], ["S", "32h", 0.09, 0.274, 0.9322]], "relaxed_in": "r²SCAN+rVV10", "starting_structure": "a measured one from the Crystallography Open Database"}, "values": {"band_gap_eV": 3.5, "gap_type": "direct", "valence_top_at": "near k = (0.49, 0, 0)", "conduction_bottom_at": "near k = (0.49, 0, 0)", "least_direct_gap_eV": 3.5, "band_gap_with_spin_orbit_eV": 3.48, "least_direct_gap_with_spin_orbit_eV": 3.48}, "ground_state": {"method": "r²SCAN+rVV10", "program": "dft", "energy_above_hull_meV_per_atom": 0, "band_gap_eV": 2.81, "band_gap_with_spin_orbit_eV": 2.79, "magnetic_order": "none"}, "run_times": {"this_property": ["HSE06 single point with band energies, 2 runs (16 atoms, bands at 2 k-points): 15 s (12 k-points) and 34 s (24 k-points) on 16 vCPUs (AMD EPYC).", "HSE06+SOC single point with band energies (16 atoms, 12 k-points, bands at 2 k-points): 1.7 min on 32 vCPUs (AMD EPYC).", "Together these used 67 vCPU-minutes."]}}